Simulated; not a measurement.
{"formula": "SnMoF6", "space_group": "C2/m", "property": "dielectric response", "method": {"name": "r²SCAN+U (U = 2.7 eV on Mo) finite displacements for the vibrations and the Born charges, by forces and Berry phases, and HSE06 perturbation theory for the electronic permittivity, at 0 K, in its magnetic order", "program": "dft", "known_error": "In our tests of this method on magnetic insulators in which HSE06 gave a value, most of them with a U, the electronic permittivity was typically 5% from the measured one (12 crystals, whose mean errors reached 10%), and the static one typically 7% (15, many measured at room temperature, whose mean errors reached 21%), but no tested crystal had a moment on a 4d or 5d metal."}, "notes": ["Perturbation theory here doesn't take r²SCAN with spin, so the electronic permittivity is HSE06's, on the same structure.", "The indices and the reflectance, at normal incidence, hold well below the gap and above the vibrations, and the polarisability is by Clausius and Mossotti's relation. A single permittivity is a mean over directions, and the single index and the reflectance follow from the mean electronic permittivity. The principal indices are listed lowest first, and the birefringence is their spread.", "Tensors have x along a and y in the plane of a and b, and a Born tensor is that of the atom at its site's listed position, with a row for each direction of the field. An element's sites are numbered in the structure's order.", "The listed frequencies are harmonic, at Γ and transverse, with each degenerate set given once, and a negative one is imaginary. Stability away from Γ wasn't calculated.", "The values leave out spin–orbit coupling.", "The remaining notes are on the crystal's structure and ground state.", "The gap in r²SCAN+U may be too narrow, but a U on Mo or W can also open a gap in a crystal that is really a metal.", "r²SCAN+U can choose the wrong magnetic order, or give one to a crystal that really has none.", "With a U, an order of the d orbitals can distort a crystal far more than it really does."], "caution": "Some of these results are doubtful; see the notes after them.", "structure": {"cell": {"a": 10.063, "b": 6.146, "c": 5.895, "beta": 124.87}, "sites": [["Sn", "2a", 0, 0, 0], ["Mo", "2d", 0, 0.5, 0.5], ["F", "4i", 0.2717, 0, 0.1553], ["F", "8j", 0.0593, 0.2761, 0.3397]], "relaxed_in": "r²SCAN+U (U = 2.7 eV on Mo)", "starting_structure": "a calculated one, made by putting other elements into a structure from the Materials Project or the Crystallography Open Database and relaxing it with the learned potential PET-OMat"}, "values": {"static_permittivity": 17.2, "electronic_permittivity": 2.58, "ionic_permittivity": 14.7, "refractive_index": 1.6, "principal_refractive_indices": [1.596, 1.607, 1.612], "birefringence": 0.017, "reflectance_below_the_gap": 0.054, "electronic_polarisability_Å3_per_formula_unit": 12.3, "static_permittivity_tensor": [[14.3, 0, -1.1], [0, 20.6, 0], [-1.1, 0, 16.7]], "electronic_permittivity_tensor": [[2.58, 0, 0], [0, 2.6, 0], [0, 0, 2.55]], "born_charges_e": [{"site": "Sn", "mean": 3.5, "tensor": [[3.67, 0, -0.19], [0, 3.43, 0], [0.49, 0, 3.39]]}, {"site": "Mo", "mean": 4.88, "tensor": [[4.81, 0, 0.4], [0, 5.29, 0], [-0.93, 0, 4.55]]}, {"site": "F1", "mean": -1.36, "tensor": [[-2.18, 0, -1.3], [0, -0.42, 0], [-1.19, 0, -1.48]]}, {"site": "F2", "mean": -1.42, "tensor": [[-1.03, 0.88, 0.6], [0.91, -1.97, -1.07], [0.71, -1.13, -1.25]]}], "infrared_active_frequencies_cm-1": [80, 82, 110, 124, 130, 165, 193, 194, 230, 433, 464, 467], "permittivity_that_each_adds": [3.81, 5.03, 2.33, 0.02, 0.79, 0.33, 0.0, 0.43, 0.18, 0.53, 0.59, 0.63], "other_optical_frequencies_cm-1": [-28, 77, 133, 180, 197, 232, 477, 485, 605], "highest_polar_longitudinal_frequency_cm-1": 632}, "ground_state": {"method": "r²SCAN+U", "program": "dft", "energy_above_hull_meV_per_atom": 144, "magnetic_order": "ferromagnetic", "kind_of_order_is_decided_in_this_method": false}, "notes_on_the_results": {"notes": ["Of the 14.7 that the ions add to the mean permittivity, 5.03 comes from the vibration at 82 cm⁻¹ (kinetic energy 51% Sn and 45% F), 3.81 from that at 80 cm⁻¹ (48% Sn and 46% F) and 2.33 from that at 110 cm⁻¹ (62% Sn, 27% F and 12% Mo).", "The lowest optical vibration's kinetic energy is 100% F, and the highest one's 100% F.", "The lowest frequency is too near zero to tell whether the crystal would distort, since for such a vibration a real one under 29 cm⁻¹ can't be told from an imaginary one.", "By site, the lowest vibration's kinetic energy is 99% F2.", "The structure's symmetry forbids piezoelectricity.", "For comparison, the crystal was relaxed again and calculated wholly in PBEsol, with a U of 4.38 eV on Mo. Its volume there is 2.1% larger. Its gap on the k-mesh is then 1.73 eV. That gives a mean electronic permittivity of 2.75 and a static one of 14.5, with the lowest vibration at 11i cm⁻¹. That relaxation, and any run in PBEsol with phonons or Berry phases, count in this record's times, but not in its values.", "The remaining notes are on the crystal's structure and ground state.", "The crystal's relaxation moved far from the starting structure.", "The crystal's relaxation began in space group Fm-3m with 8 atoms in the primitive cell, and didn't keep that symmetry.", "The magnetic order is undecided, since the lowest states are too close to rank with confidence.", "The gap depends on the order: in r²SCAN+U and on the same k-points, another state, with opposed spins and no net moment, has a gap that is 0.13 eV wider."]}, "run_times": {"this_property": ["r²SCAN+U finite-difference Γ-point phonons with their ground state (8 atoms, 105 k-points, spin-polarised): 2.3 min on 16 vCPUs (Intel Xeon).", "r²SCAN+U single point with Berry-phase polarisation, 15 runs (8 atoms, 5×5×5 k-mesh, spin-polarised): 7 to 49 s each on 4 vCPUs, summing to 7.5 min.", "HSE06 single point (8 atoms, 3×3×3 k-mesh, spin-polarised): 82 s on 16 vCPUs (AMD EPYC).", "HSE06 DFPT permittivity and Born charges with their ground state (8 atoms, 3×3×3 k-mesh, further k-points of its own for the field's response, spin-polarised): 2.3 min on 16 vCPUs (AMD EPYC).", "PBEsol+U single point, 4 runs (8 atoms, spin-polarised): from 6 s (36 k-points, light settings) to 12 s (4×4×4 k-mesh) on 4 vCPUs (AMD EPYC), summing to 36 s.", "PBEsol+U search for the lowest filling of the orbitals, 2 runs (8 atoms, 16 k-points, spin-polarised, light settings): 4 to 26 s each on 4 vCPUs (AMD EPYC).", "PBEsol+U relaxation (8 atoms, 4×4×4 k-mesh, spin-polarised, 13 steps): 40 s on 4 vCPUs (AMD EPYC).", "PBEsol+U relaxation (8 atoms, 252 k-points, spin-polarised, 2 steps): 7 s on 16 vCPUs (AMD EPYC).", "PBEsol+U single point with band energies (8 atoms, 252 k-points, bands at 135 k-points, spin-polarised): 11 s on 16 vCPUs (AMD EPYC).", "PBEsol+U single point with band energies, 2 runs (8 atoms, 252 k-points, spin-polarised): 17 s (bands at 15 k-points) and 27 s (bands at 41 k-points) on 4 vCPUs (AMD EPYC).", "PBEsol+U DFPT Γ-point phonons, permittivity and Born charges with their ground state (8 atoms, 105 k-points, 288-point k-mesh for the field's response in a reduced basis, 480-point k-mesh for the sum of the electric susceptibility, spin-polarised): 3.1 min on 16 vCPUs (AMD EPYC).", "Together these used 3.2 vCPU-hours."]}}